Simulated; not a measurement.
{"material": "amorphous SiO₂/largely crystalline HfO₂ with an oxide layer of 50% Ce and 50% Te", "family": "dipole layers between amorphous silica and largely crystalline hafnia", "design": {"dopant": "Ce", "codopant": "Te", "share": 50}, "added_cations_1e14_per_cm2": {"Ce": 3.63, "Te": 3.63}, "method": "Learned potentials made this structure. NEP89 quenched the two films, and PET-MAD relaxed them, and then, with every mass set to 25 u, melted the middle of the stack at 5000 K, held it at 3200 K for 4.5 ps, cooled it to 1400 K in 9 ps and then to 100 K, and relaxed it. r²SCAN at 500 eV (PAW, Γ point, dipole correction) then relaxed it for up to 12 steps, towards 0.12 eV/Å. Atoms tagged 0 stayed where the potentials put them, and those tagged 2 moved as one body. The undoped stacks' and crystalline oxides' values were calculated beforehand in the DFT code, with the same PAW files. A threshold shift is the vacuum step of a blank, which is the same stack with a layer of HfO₂, less this stack's.", "check_against_measurements": "This method missed its check: for six elements, differences between mean shifts were 0.32 V off, where 0.25 was allowed and predicting no change gives 0.44. That supports a large change's direction, and not its size. The other quantities are unchecked. No measured shift was compared for Ce. No measured shift was compared for Te.", "limits": "There is no silicon channel, gate metal or fixed charge, and the layer was put at the interface by hand. The potentials have no explicit long-range electrostatics. PET-MAD's energies favour large dipoles more than r²SCAN's do, so it probably exaggerates differences between layers. The slab's free faces can set its gap. The melt's height is fixed by an assumed volume for each oxide, which the added thickness mostly repeats.", "note": "This is one small glass. Its step scatters from glass to glass by 0.6 to 1.2 V, depending on the layer, so only the mean of many is a prediction. A state's shares are as the DFT code divides it among the atoms, and another division would give other shares.", "zero_of_the_shifts": "The blank only adds HfO₂ to HfO₂, which should shift nothing, yet its vacuum step lies 0.26 ± 0.05 V from that of the stack with no layer, for an unknown cause. So the zero of these shifts is unsure by about that much, and those from the blank were mostly more negative than the measured ones.", "threshold_shift_of_all_cells_V": {"mean": -0.607, "standard_error": 0.07, "cells": 121, "mean_from_the_stack_with_no_layer": -0.352}, "r2SCAN": {"vacuum_step_hafnia_less_silica_eV": -1.987, "slab_gap_eV": 1.398, "highest_filled_state_shares": {"O": 0.91, "Si": 0.03, "Hf": 0.0, "Te": 0.0, "Ce": 0.06}, "lowest_empty_state_shares": {"O": 0.04, "Si": 0.0, "Hf": 0.0, "Te": 0.0, "Ce": 0.95}, "threshold_shift_V": 0.564, "largest_force_left_eV_per_angstrom": 0.167, "dopants": {"Ce": {"effective_coordination_number": 4.83, "oxygen_bond_angstrom": 2.23, "share_of_its_oxygens_on_Si": 0.5, "share_of_its_oxygens_on_Hf": 0.3}, "Te": {"effective_coordination_number": 3.38, "oxygen_bond_angstrom": 1.943, "share_of_its_oxygens_on_Si": 0.08, "share_of_its_oxygens_on_Hf": 0.69}}, "Si_O_Si_bridges": 42, "oxygens_on_one_Si": 12, "O_O_bonds": 0}, "structure_from_the_learned_potentials": {"cell_angstrom": [10.5, 10.5, 30.0], "elements": "O O Si O O O O O O Si Si O Si Si Si O O O Si O O O Si O O O Si Si O O Si O O O Si O Si O O Si O O O O O Si O Si O Si Si O O Si Si Si O O O O O Si O O O O Si Si O O O O Hf Hf O Hf O O Hf O Hf O O Hf Hf O Hf O Hf O O O O O O Hf O O O O O Hf O Hf O O Hf Hf O O Hf O O O O O O O O O Hf O O O O Hf O O Hf Hf Hf O O Hf O Hf Hf O O O O O Hf O O O Te O O Ce O O O Ce O O O Ce O Ce O O Te Te Te O O O", "tags": "100001000111110101000100000111101001000111011101100111001001000100101010111212121111222121222211111122111121212122212122121122121111222222221122111111111111111111111111", "positions_angstrom": [[5.436, 4.422, 10.232], [2.27, 1.735, 8.434], [4.449, 5.534, 6.236], [8.019, 7.15, 5.243], [8.524, 3.012, 6.468], [0.166, 4.72, 10.558], [5.318, 6.712, 5.495], [0.569, 9.319, 8.683], [6.514, 10.289, 7.734], [2.774, 0.733, 9.614], [2.534, 8.276, 14.468], [5.824, 8.607, 9.766], [0.493, 0.843, 11.539], [2.312, 0.836, 14.027], [6.81, 8.898, 8.551], [9.608, 0.004, 11.582], [5.598, 1.404, 5.871], [8.305, 9.171, 9.197], [6.651, 0.181, 6.136], [6.735, 7.722, 7.441], [9.37, 0.597, 7.887], [9.027, 0.936, 14.89], [8.494, 4.187, 7.58], [1.124, 5.967, 8.359], [9.398, 8.479, 6.934], [2.342, 7.92, 7.212], [1.857, 1.486, 6.846], [9.761, 3.423, 10.227], [3.916, 1.492, 10.437], [2.003, 1.754, 15.31], [9.338, 6.43, 13.551], [7.057, 4.287, 8.281], [2.988, 5.841, 12.568], [2.818, 5.676, 6.142], [5.484, 4.293, 8.625], [0.372, 5.844, 13.276], [4.62, 2.615, 6.368], [8.17, 0.663, 5.699], [8.886, 5.684, 7.164], [5.677, 8.775, 11.39], [4.492, 0.453, 18.974], [5.404, 5.31, 13.507], [1.88, 10.378, 6.614], [5.14, 7.358, 11.934], [0.2, 2.227, 10.77], [0.345, 6.114, 9.775], [4.791, 5.529, 7.831], [1.572, 6.61, 12.444], [4.652, 9.938, 11.807], [1.972, 9.331, 7.847], [1.638, 6.504, 6.892], [8.325, 3.251, 10.921], [0.983, 0.969, 13.079], [4.398, 6.497, 13.116], [9.27, 1.555, 6.564], [6.573, 7.714, 5.821], [9.472, 6.935, 9.657], [0.367, 1.914, 6.287], [4.869, 4.063, 5.636], [5.925, 1.836, 12.028], [4.868, 2.918, 7.97], [9.285, 6.987, 6.282], [3.149, 9.836, 8.839], [8.701, 6.104, 14.972], [9.59, 3.572, 8.608], [6.321, 9.27, 5.349], [4.525, 1.058, 11.884], [9.541, 9.507, 8.19], [1.699, 0.201, 10.703], [3.066, 2.214, 6.049], [1.167, 6.978, 10.906], [0.346, 6.641, 5.891], [6.701, 7.163, 19.563], [8.452, 4.399, 20.624], [1.547, 0.369, 18.94], [3.209, 0.722, 23.22], [6.636, 0.647, 21.101], [8.458, 9.814, 22.741], [3.199, 6.773, 19.291], [6.707, 7.409, 24.754], [10.448, 1.667, 19.072], [10.132, 4.553, 16.733], [10.151, 3.284, 20.256], [8.6, 5.774, 16.902], [10.208, 5.97, 23.231], [3.204, 4.596, 24.704], [8.462, 3.305, 24.327], [10.329, 0.61, 21.006], [4.96, 8.557, 24.325], [1.807, 8.105, 13.024], [1.46, 7.086, 22.938], [4.957, 1.841, 22.934], [4.959, 7.088, 22.936], [3.206, 9.846, 24.688], [0.028, 1.994, 17.116], [6.571, 1.332, 18.823], [10.238, 5.708, 21.099], [7.044, 4.392, 16.959], [6.633, 6.941, 17.316], [6.776, 8.451, 21.131], [10.207, 7.408, 24.753], [3.209, 5.969, 23.231], [3.226, 10.471, 21.157], [1.531, 4.232, 20.583], [4.716, 7.983, 19.704], [3.275, 6.41, 17.375], [6.708, 5.972, 23.228], [5.122, 9.755, 20.618], [10.212, 2.156, 24.747], [1.862, 2.865, 18.978], [8.459, 8.56, 24.326], [10.188, 7.009, 17.478], [8.464, 4.564, 22.748], [1.463, 1.84, 22.929], [1.454, 9.812, 22.74], [7.089, 3.078, 19.975], [6.711, 9.852, 24.697], [3.168, 3.092, 21.071], [4.964, 9.813, 22.741], [10.213, 4.598, 24.705], [1.383, 9.768, 20.659], [3.208, 2.152, 24.754], [6.765, 5.669, 21.06], [8.457, 8.123, 19.192], [4.954, 4.562, 22.748], [4.958, 3.305, 24.329], [7.715, 3.101, 13.49], [6.709, 4.599, 24.699], [1.375, 5.97, 16.794], [10.233, 7.082, 19.538], [8.327, 9.725, 20.509], [3.149, 5.662, 20.991], [8.457, 7.089, 22.936], [10.21, 0.721, 23.221], [6.708, 2.159, 24.75], [1.459, 8.556, 24.325], [6.708, 0.723, 23.222], [3.211, 7.406, 24.757], [10.208, 9.85, 24.696], [8.46, 1.84, 22.934], [1.945, 4.225, 15.965], [1.365, 5.57, 18.996], [1.461, 3.305, 24.327], [1.459, 4.561, 22.746], [6.887, 1.34, 16.864], [2.66, 9.875, 14.651], [5.46, 5.428, 16.968], [5.182, 5.545, 18.913], [8.489, 5.659, 19.082], [6.717, 4.322, 12.016], [8.366, 6.078, 12.284], [9.506, 8.054, 13.374], [4.005, 7.53, 14.332], [9.066, 8.271, 11.357], [4.713, 2.823, 18.55], [8.619, 0.827, 19.065], [1.712, 8.082, 19.545], [7.842, 1.156, 12.919], [10.137, 8.622, 20.853], [4.961, 3.891, 20.593], [1.652, 7.486, 15.548], [3.552, 1.379, 13.134], [0.484, 3.029, 15.59], [3.157, 1.629, 18.174], [7.778, 10.459, 15.906], [7.156, 9.207, 11.898], [6.605, 9.828, 19.048], [6.622, 10.48, 14.437]]}, "structure_after_r2SCAN": {"cell_angstrom": [10.5, 10.5, 30.0], "elements": "O O Si O O O O O O Si Si O Si Si Si O O O Si O O O Si O O O Si Si O O Si O O O Si O Si O O Si O O O O O Si O Si O Si Si O O Si Si Si O O O O O Si O O O O Si Si O O O O Hf Hf O Hf O O Hf O Hf O O Hf Hf O Hf O Hf O O O O O O Hf O O O O O Hf O Hf O O Hf Hf O O Hf O O O O O O O O O Hf O O O O Hf O O Hf Hf Hf O O Hf O Hf Hf O O O O O Hf O O O Te O O Ce O O O Ce O O O Ce O Ce O O Te Te Te O O O", "tags": "100001000111110101000100000111101001000111011101100111001001000100101010111212121111222121222211111122111121212122212122121122121111222222221122111111111111111111111111", "positions_angstrom": [[5.438, 4.429, 10.234], [2.27, 1.735, 8.434], [4.449, 5.534, 6.236], [8.019, 7.15, 5.243], [8.524, 3.012, 6.468], [0.213, 4.739, 10.56], [5.318, 6.712, 5.495], [0.569, 9.319, 8.683], [6.514, 10.289, 7.734], [2.82, 0.741, 9.603], [2.748, 8.433, 14.414], [5.834, 8.658, 9.774], [0.602, 0.914, 11.58], [2.488, 1.014, 14.001], [6.81, 8.898, 8.551], [9.728, 0.06, 11.677], [5.598, 1.404, 5.871], [8.313, 9.155, 9.204], [6.651, 0.181, 6.136], [6.735, 7.722, 7.441], [9.37, 0.597, 7.887], [9.326, 1.076, 14.865], [8.494, 4.187, 7.58], [1.124, 5.967, 8.359], [9.398, 8.479, 6.934], [2.342, 7.92, 7.212], [1.857, 1.486, 6.846], [9.82, 3.437, 10.222], [4.022, 1.466, 10.373], [2.336, 1.981, 15.287], [9.481, 6.505, 13.648], [7.057, 4.287, 8.281], [3.103, 5.928, 12.619], [2.818, 5.676, 6.142], [5.484, 4.293, 8.625], [0.504, 5.93, 13.302], [4.62, 2.615, 6.368], [8.17, 0.663, 5.699], [8.886, 5.684, 7.164], [5.756, 8.816, 11.397], [5.3, 1.752, 19.513], [5.515, 5.378, 13.512], [1.88, 10.378, 6.614], [5.274, 7.357, 11.874], [0.275, 2.249, 10.746], [0.414, 6.143, 9.807], [4.791, 5.529, 7.831], [1.691, 6.696, 12.466], [4.732, 9.967, 11.852], [1.972, 9.331, 7.847], [1.638, 6.504, 6.892], [8.417, 3.267, 10.988], [1.133, 1.15, 13.098], [4.536, 6.574, 13.106], [9.27, 1.555, 6.564], [6.573, 7.714, 5.821], [9.539, 6.974, 9.746], [0.367, 1.914, 6.287], [4.869, 4.063, 5.636], [6.067, 1.843, 11.951], [4.868, 2.918, 7.97], [9.285, 6.987, 6.282], [3.149, 9.836, 8.839], [9.003, 6.194, 15.143], [9.59, 3.572, 8.608], [6.321, 9.27, 5.349], [4.65, 1.096, 11.825], [9.541, 9.507, 8.19], [1.782, 0.231, 10.742], [3.066, 2.214, 6.049], [1.286, 6.988, 10.915], [0.346, 6.641, 5.891], [7.343, 7.649, 19.726], [9.136, 4.903, 20.822], [2.267, 0.899, 19.16], [3.921, 1.225, 23.399], [7.418, 1.129, 21.3], [9.171, 10.317, 22.92], [3.878, 7.29, 19.437], [7.42, 7.912, 24.933], [11.195, 2.143, 19.267], [10.711, 4.919, 16.959], [10.829, 3.784, 20.433], [9.185, 6.17, 17.105], [10.92, 6.473, 23.41], [3.917, 5.099, 24.884], [9.174, 3.808, 24.506], [11.035, 1.109, 21.198], [5.672, 9.06, 24.504], [1.925, 8.199, 13.029], [2.172, 7.589, 23.118], [5.669, 2.343, 23.113], [5.671, 7.591, 23.115], [3.919, 10.349, 24.867], [0.607, 2.349, 17.29], [7.46, 1.858, 18.934], [10.936, 6.217, 21.287], [7.687, 4.686, 17.437], [7.288, 7.25, 17.544], [7.425, 8.986, 21.262], [10.919, 7.911, 24.933], [3.921, 6.472, 23.41], [3.93, 10.944, 21.322], [2.158, 4.798, 20.781], [5.354, 8.593, 19.814], [3.857, 6.801, 17.544], [7.42, 6.475, 23.407], [5.822, 10.353, 20.769], [10.925, 2.658, 24.926], [2.516, 3.425, 19.11], [9.171, 9.063, 24.505], [10.787, 7.399, 17.63], [9.176, 5.067, 22.927], [2.175, 2.343, 23.108], [2.166, 10.314, 22.92], [7.722, 3.607, 20.182], [7.423, 10.355, 24.876], [3.813, 3.622, 21.231], [5.676, 10.316, 22.921], [10.926, 5.101, 24.884], [2.085, 10.258, 20.817], [3.921, 2.655, 24.933], [7.463, 6.179, 21.259], [9.087, 8.649, 19.348], [5.666, 5.065, 22.927], [5.67, 3.808, 24.508], [7.706, 3.181, 13.542], [7.421, 5.102, 24.878], [1.959, 6.252, 16.996], [10.881, 7.583, 19.678], [9.03, 10.198, 20.716], [3.812, 6.192, 21.159], [9.169, 7.592, 23.116], [10.923, 1.224, 23.4], [7.421, 2.661, 24.929], [2.171, 9.058, 24.504], [7.421, 1.226, 23.401], [3.923, 7.909, 24.936], [10.92, 10.353, 24.875], [9.172, 2.342, 23.113], [2.511, 4.43, 16.21], [1.99, 6.079, 19.193], [2.174, 3.807, 24.506], [2.171, 5.063, 22.925], [7.472, 1.741, 16.964], [2.802, 10.036, 14.603], [6.071, 5.652, 17.281], [5.82, 6.097, 19.199], [9.183, 6.162, 19.308], [6.785, 4.406, 12.001], [8.457, 6.128, 12.434], [9.627, 8.126, 13.442], [4.221, 7.726, 14.226], [9.146, 8.335, 11.422], [5.084, 3.919, 18.333], [9.359, 1.269, 19.254], [2.372, 8.58, 19.699], [7.961, 1.282, 12.958], [10.811, 9.116, 21.016], [5.614, 4.336, 20.774], [2.015, 7.606, 15.579], [3.704, 1.52, 13.062], [0.996, 3.354, 15.747], [3.9, 2.392, 18.278], [8.114, 10.723, 15.992], [7.23, 9.246, 11.914], [7.151, 10.437, 19.143], [6.831, 10.699, 14.64]]}, "run_times": ["melt and quench of 2 cells with the learned potential PET-MAD, 64 runs (168 atoms): 3,313 to 7,117 s each on 4 vCPUs (AMD EPYC).", "r²SCAN relaxation, 127 runs (168 atoms): 425 to 18,325 s each on 16 vCPUs (AMD EPYC, Intel Xeon).", "HSE06 single point, 4 runs (168 atoms): 764 to 3,109 s each on 16 vCPUs (AMD EPYC, Intel Xeon)."]}